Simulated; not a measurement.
{"formula": "YbB6", "space_group": "Pm-3m", "property": "relaxed structure and ground state", "method": {"name": "AM05", "program": "VASP 6.6.1", "in_general": "The crystal is relaxed with density functional theory in VASP, a plane-wave PAW code, using AM05, a GGA functional, with spin. DFT starts from a learned potential's guess (PET-MAD or PET-OMat) where that lies near the starting structure, and from the starting structure too where the guess goes far. A few collinear magnetic orders are tried wherever a moment survives, and the relaxation keeps the starting symmetry unless such an order lowers it. All this is at 0 K, for perfectly ordered crystals, without zero-point energy, spin–orbit coupling, a Hubbard U or long-range dispersion forces. VASP gives the energies, forces and stresses, and our own optimiser moves the atoms and the cell, with the stress corrected for the finite cutoff."}, "notes": ["Yb's 4f electrons are in the valence. Functionals often place such levels poorly, and we haven't tested AM05 on them."], "structure": {"cell": {"a": 4.095}, "sites": [["Yb", "1a", 0, 0, 0], ["B", "6f", 0.2001, 0.5, 0.5]], "relaxed_in": "AM05", "starting_structure": "a calculated one from the Materials Project", "before_relaxation": {"space_group": "Pm-3m", "cell": {"a": 4.128}, "sites": [["Yb", "1a", 0, 0, 0], ["B", "6f", 0.2014, 0.5, 0.5]]}}, "values": {"volume_Å3_per_atom": 9.81, "density_g_per_cm3": 5.75, "formation_energy_eV_per_atom": -0.385, "band_gap_eV": 0.0, "magnetic_order": "none"}, "notes_on_the_results": {"notes": ["Relaxed YbB₆: space group Pm-3m, 7 atoms in the primitive cell, 9.81 Å³ per atom, 5.75 g/cm³", "Neighbours: Yb has 24 B at 3.01 Å. B has 5 B (1 at 1.64 and 4 at 1.74 Å) and 4 Yb at 3.01 Å.", "Formation energy: −0.385 eV per atom, from fcc Yb (space group Fm-3m) and α-rhombohedral B (space group R-3m).", "Magnetism: no moments survive from a start with parallel spins.", "Band gap (AM05): none, as the valence and conduction bands overlap, by at least 0.04 eV. The density of states at the Fermi level, averaged over about 0.1 eV, is 0.27 per eV per atom."]}, "run_times": {"this_calculation": ["VASP, AM05 single point, 3 runs (7 atoms): from 16 s (432 k-points) to 19 s (686 k-points) on 16 vCPUs (Intel Xeon), summing to 52 s.", "The learned potential PET-OMat, finite-difference Hessian to precondition DFT's relaxation (7 atoms): 18 s on 4 vCPUs (Intel Xeon).", "VASP, AM05 relaxation (7 atoms, 128 k-points, 3 steps): 25 s on 16 vCPUs (Intel Xeon).", "VASP, AM05 single point with band energies (7 atoms, 686 k-points, bands at 339 k-points): 54 s on 16 vCPUs (AMD EPYC).", "Together these used 36 vCPU-minutes."]}}